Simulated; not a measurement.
{"formula": "Y3CoAg2", "space_group": "Cmmm", "property": "altermagnetism and spin splitting", "method": {"name": "r²SCAN", "program": "dft", "known_error": "Its classing of a given order agreed with a second analysis for all 137 antiferromagnets in our tests, so it is as sure as the calculated order and structure."}, "notes": ["The remaining notes are on the crystal's structure and ground state.", "r²SCAN puts the magnetic metals Cr, Fe and Co too low in energy beside many of their compounds, so one that has been made can seem unstable, most of all where that element is among its competing phases.", "r²SCAN can give a metal moments that are too large, or that the real one lacks, and can choose the wrong order."], "structure": {"cell": {"a": 5.009, "b": 15.012, "c": 7.174}, "sites": [["Y", "4k", 0, 0, 0.2391], ["Y", "8n", 0, 0.3284, 0.2344], ["Co", "4i", 0, 0.1662, 0], ["Ag", "2b", 0.5, 0, 0], ["Ag", "2c", 0.5, 0, 0.5], ["Ag", "4j", 0, 0.1643, 0.5]], "relaxed_in": "r²SCAN", "starting_structure": "a guess, made by putting other elements into a known structure and scaling its cell"}, "values": {"is_altermagnet": false, "largest_spin_moment_within_a_sphere_μB": 1.61}, "ground_state": {"method": "r²SCAN", "program": "dft", "energy_above_hull_meV_per_atom": 14, "magnetic_order": "antiferromagnetic"}, "notes_on_the_results": {"notes": ["In the calculated order, spins are parallel out to 3.55 Å, and opposed in all of the Co–Co pairs at 4.99 Å and in none at 5.01 Å. The real crystal's pattern can be another.", "It isn't an altermagnet, since a translation takes one spin's atoms to the other's, which makes the two spins' bands the same at every k-point. None of the orders that were searched is one."]}}